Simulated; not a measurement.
{"series": "Guests making the same hops into vacancies of amorphous Ni₅₀Zr₅₀, in which only the guest changes", "guest": "B", "host": "amorphous Ni₅₀Zr₅₀", "what": "One B atom on a site of Ni or Zr, hopping into a vacancy of that site's element beside it. A real glass needn't diffuse by vacancies, which can close up, above all when it's warm.", "method": "Plane-wave PAW DFT in our DFT code, in neutral cells at the host's own lattice, with a Gaussian smearing of 0.1 eV and no vibrational terms. r²SCAN relaxed the atoms to about 0.025 eV/Å, and ran climbing-image elastic bands to 0.06, at the one k-point (¼, ¼, ¼) and without the program's default test that a top has only one unstable direction. Its energies are single points with a search for lower electronic states, on a shifted 2×2×2 mesh, with a smooth cutoff centred on 510 eV, and are extrapolated to no smearing. PBEsol and RPBE have the same structures, scaled to the host's volume in that functional, with no relaxation or search of their own, so a very low barrier can come out negative. They start from r²SCAN's state, or for a foreign guest from V to Ni afresh, with a moment on it.", "search": "The learned potential PET-MAD-S 1.6 tried 96 random vacancies, each with up to three of its nearest like atoms. 54 stayed open at both ends of a hop with a barrier, and each took its easiest such hop. r²SCAN ran 12 of them for the host's own atom, and these are among those that it confirmed. So they aren't a fair sample of all its sites, and probably favour that atom over a guest. A guest starts from that atom's band. The potential also relaxed three bowed paths for it, and r²SCAN ran the lowest that went another way, if that was about as low. Other neighbours' hops, and the vacancy's way back round the guest, weren't tried.", "definitions": "The substitution energy is that of exchanging a host atom for the guest, with both elements as reservoirs. It and the binding count from any lower state to which the host relaxed once its atom was put back (host_settled_by_eV). A vacancy's formation energy is against its own element too. The binding is positive where the guest makes the vacancy cheaper to form. The barrier is the path's top over its start. The activation over the host's own atom is the guest's barrier, less that atom's on the same hop and less the binding. An element's reference is its crystal, relaxed in each functional: α-rhombohedral B; face-centred cubic Ni (μB an atom: 0.7 in r²SCAN, 0.6 in PBEsol, 0.7 in RPBE); hexagonal close-packed Zr. A rate is (kT/h) exp(−barrier/kT), with that prefactor assumed, for a guest that is already at the start. It ignores the hop back, and so is no rate of diffusion. Neighbours lie within 0.45 Å of the sum of the two covalent radii. Charges and volumes are Bader's, and are null where the program warned of unstable basins at or beside the guest, and for Be, whose charges proved erratic. Moments are Hirshfeld's, and in a host that is otherwise no magnet a small one on the cell alone may be an artefact. atoms_near lists those within 3.6 Å of the guest, by their x, y and z from it in Å. band is at the one k-point, and gives each image's distance of the guest from its start in Å, and its energy in eV. Of the other bands, an unfinished one was usually stopped as too high, so its top is no saddle, and one to no well ends under 0.05 eV below its top. band's_warnings are the program's own codes. estimated_change_at_a_relaxed_volume_eV comes from the pressures and the bulk modulus, and isn't included in any value.", "lab_check": "This missed its check. In 14 cases in glasses of metals alone, changes between guests in the main method's mean activation over the host's own atom were set against those in measured activation energies of diffusion (Hahn et al., 1987; Dörner and Mehrer, 1991; Sharma et al., 1994; Faupel et al., 2003). They were off by a mean of 0.28 eV, or 99% of their measured size, and 3 of the 6 over 0.3 eV had the right sign. No barrier, binding, substitution energy or vacancy's energy was checked by itself.", "known_errors": "Sites differ, and one guest's barriers in one host scatter by a median 60% of their mean. A missed path leaves a barrier too high. Twice as many bowed paths from another seed moved 48 barriers by a mean of 0.000 eV (0.0% of their mean size). Going from the one k-point to the mesh moved 1309 barriers of voids and vacancies by a mean of 0.05 eV (5% of their mean size), and a 3×3×3 mesh then moved 16 voids' barriers by a mean of 0.02 eV (1% of their mean size). VASP's r²SCAN, on the same structures, differed from 23 barriers by a mean of 0.005 eV (0.5% of their mean size). The test of a top's order left 13 voids' barriers unchanged, 12 of them in metallic glasses. Three more, in trial cells of nitrides, gave no comparison, as the repeat found a lower start. No larger cell was tried.", "the_host": {"cells": "3 periodic cells with no surface, chosen from four or five for a low energy and no strong Bragg peak, though so small a cell can be partly ordered or demixed. Learned potentials quenched them from the melt (NEP89, under 1 GPa, at about 1, 20 and 30 K/ps). The learned PET-MAD-S 1.6 annealed each briefly and kept whichever of 380 or more local disturbances, swaps of unlike atoms among them, lowered it, and r²SCAN relaxed it to about zero stress. Such a glass can still settle further, and a deposited film can be more porous, less pure or crystalline.", "atoms_in_a_cell": {"Ni": 50, "Zr": 50}, "in_r²SCAN_without_spin": {"density_g_cm3": 7.52, "one_cell's_rough_bulk_modulus_GPa": 140, "states_at_the_Fermi_level_per_eV_and_atom": 0.84, "mean_Bader_charges_e": {"Ni": -1.28, "Zr": 1.28}}}, "over_the_hops": {"on_Ni_sites": {"substitution_energy_eV": {"count": 2, "mean": {"r²SCAN": 0.01, "PBEsol": 0.12, "RPBE": 0.16}, "r²SCAN's_range": [-0.09, 0.1], "r²SCAN's_standard_error": 0.09, "methods'_agreement_beyond_0.05_eV": {"on_each_member's_sign": {"agree": 1, "disagree": 1}, "on_each_pair's_order": {"agree": 1, "disagree": 0}}}, "binding_to_the_vacancy_eV": {"count": 2, "mean": {"r²SCAN": 0.13, "PBEsol": 0.12, "RPBE": 0.11}, "r²SCAN's_range": [0.1, 0.15], "r²SCAN's_standard_error": 0.03, "methods'_agreement_beyond_0.05_eV": {"on_each_member's_sign": {"agree": 2, "disagree": 0}, "on_each_pair's_order": {"agree": 0, "disagree": 0, "too_close_to_tell": 1}}}, "barrier_eV": {"count": 2, "mean": {"r²SCAN": 1.04, "PBEsol": 1.04, "RPBE": 1.04}, "r²SCAN's_range": [0.91, 1.17], "r²SCAN's_standard_error": 0.13, "methods'_agreement_beyond_0.05_eV": {"on_each_member's_sign": {"agree": 2, "disagree": 0}, "on_each_pair's_order": {"agree": 1, "disagree": 0}}}, "activation_over_the_host's_own_atom_eV": {"count": 2, "mean": {"r²SCAN": 0.53, "PBEsol": 0.51, "RPBE": 0.53}, "r²SCAN's_range": [0.22, 0.84], "r²SCAN's_standard_error": 0.31, "methods'_agreement_beyond_0.05_eV": {"on_each_member's_sign": {"agree": 2, "disagree": 0}, "on_each_pair's_order": {"agree": 1, "disagree": 0}}}}, "on_Zr_sites": {"substitution_energy_eV": {"count": 2, "mean": {"r²SCAN": 0.11, "PBEsol": 0.24, "RPBE": 0.27}, "r²SCAN's_range": [0.07, 0.15], "r²SCAN's_standard_error": 0.04, "methods'_agreement_beyond_0.05_eV": {"on_each_member's_sign": {"agree": 2, "disagree": 0}, "on_each_pair's_order": {"agree": 0, "disagree": 0, "too_close_to_tell": 1}}}, "binding_to_the_vacancy_eV": null, "barrier_eV": {"count": 1, "mean": {"r²SCAN": 0.91, "PBEsol": 0.89, "RPBE": 0.8}, "methods'_agreement_beyond_0.05_eV": {"on_each_member's_sign": {"agree": 1, "disagree": 0}}}, "activation_over_the_host's_own_atom_eV": null}}, "hops": [{"hop": 1, "cell": 1, "between_sites_of": "Ni", "barrier_eV": {"r²SCAN": 1.17, "PBEsol": 1.14, "RPBE": 1.18}, "end_over_start_eV": {"r²SCAN": 0.16, "PBEsol": 0.06, "RPBE": 0.19}, "substitution_energy_eV": {"r²SCAN": -0.09, "PBEsol": 0.04, "RPBE": 0.06}, "binding_to_the_vacancy_eV": {"r²SCAN": 0.15, "PBEsol": 0.13, "RPBE": 0.14}, "activation_over_the_host's_own_atom_eV": {"r²SCAN": 0.84, "PBEsol": 0.76, "RPBE": 0.82}, "barrier_of_the_host's_own_atom_eV": {"r²SCAN": 0.18, "PBEsol": 0.24, "RPBE": 0.22}, "vacancy's_formation_energy_with_no_guest_eV": {"r²SCAN": 1.71, "PBEsol": 1.78, "RPBE": 1.68}, "barrier_in_VASP_on_the_same_structures_eV": {"r²SCAN": 1.17}, "log10_of_the_hop's_rate_per_s": {"100 °C": {"r²SCAN": -2.9, "PBEsol": -2.4, "RPBE": -3.1, "spread": 0.7}, "400 °C": {"r²SCAN": 4.4, "PBEsol": 4.6, "RPBE": 4.3, "spread": 0.3}}, "in_r²SCAN": {"with_no_vacancy": {"distance_from_the_site_Å": 0.8, "neighbours": {"Ni": {"count": 1, "shortest_Å": 2.28, "mean_Å": 2.28}, "Zr": {"count": 7, "shortest_Å": 2.4, "mean_Å": 2.55}}, "charge_e": -1.89, "volume_Å³": 15.8, "moment_μB": 0.0}, "at_the_start": {"neighbours": {"Zr": {"count": 7, "shortest_Å": 2.42, "mean_Å": 2.51}}, "charge_e": -2.12, "volume_Å³": 17.6, "moment_μB": 0.0, "atoms_near": "Zr -1.23 0.17 2.07; Zr 1.62 -0.23 -1.78; Zr 0.70 2.26 0.59; Zr 0.34 -2.48 0.27; Zr 2.04 -0.41 1.44; Zr -1.13 1.35 -1.83; Zr -2.18 -1.41 -0.72; Ni -2.01 -2.20 1.90"}, "at_the_top": {"neighbours": {"Ni": {"count": 1, "shortest_Å": 2.33, "mean_Å": 2.33}, "Zr": {"count": 6, "shortest_Å": 2.47, "mean_Å": 2.62}}, "charge_e": -1.76, "volume_Å³": 18.0, "moment_μB": 0.0, "atoms_near": "Ni -1.07 -1.78 1.05; Zr -0.05 0.00 2.47; Zr -1.45 -1.41 -1.47; Zr 1.34 2.12 0.23; Zr 1.21 -2.30 -0.27; Zr -0.31 1.37 -2.29; Zr -1.93 1.97 0.99; Zr 3.00 -0.42 1.00; Zr 2.54 -0.21 -2.45"}, "moving_most_across_the_top": "the guest", "at_the_end": {"neighbours": {"Zr": {"count": 7, "shortest_Å": 2.5, "mean_Å": 2.59}}, "charge_e": -2.0, "volume_Å³": 17.8, "moment_μB": 0.0}, "jump_Å": 2.55, "neighbours_left_behind": 3, "other_atoms_that_moved_over_1_Å": [], "band": [[0.0, 0.0], [0.0, 0.11], [0.1, 0.4], [0.4, 0.89], [1.0, 1.17], [1.8, 0.93], [2.2, 0.66], [2.4, 0.31], [2.5, 0.17], [2.5, 0.17]], "other_bands'_tops_eV": ["1.17"], "moved_with_spin": false, "rise_in_the_cell's_pressure_from_start_to_top_GPa": 0.02, "estimated_change_at_a_relaxed_volume_eV": {"barrier": 0.0}}}, {"hop": 2, "cell": 1, "between_sites_of": "Zr", "no_binding": "The guest's places with and without the vacancy are 1.8 Å apart, so the difference between two sites would count as binding.", "doubts": ["At the start, the guest lies over 1 Å from its place in the hop of the host's own atom.", "Some of these results are doubtful; see the notes after them."], "barrier_eV": {"r²SCAN": 0.91, "PBEsol": 0.89, "RPBE": 0.8}, "end_over_start_eV": {"r²SCAN": 0.48, "PBEsol": 0.4, "RPBE": 0.44}, "substitution_energy_eV": {"r²SCAN": 0.15, "PBEsol": 0.25, "RPBE": 0.33}, "barrier_of_the_host's_own_atom_eV": {"r²SCAN": 0.15, "PBEsol": 0.15, "RPBE": 0.18}, "vacancy's_formation_energy_with_no_guest_eV": {"r²SCAN": 2.95, "PBEsol": 3.17, "RPBE": 2.8}, "log10_of_the_hop's_rate_per_s": {"100 °C": {"r²SCAN": 0.6, "PBEsol": 0.8, "RPBE": 2.1, "spread": 1.5}, "400 °C": {"r²SCAN": 6.3, "PBEsol": 6.5, "RPBE": 7.1, "spread": 0.8}}, "in_r²SCAN": {"with_no_vacancy": {"distance_from_the_site_Å": 1.0, "neighbours": {"Ni": {"count": 4, "shortest_Å": 1.96, "mean_Å": 2.12}, "Zr": {"count": 5, "shortest_Å": 2.53, "mean_Å": 2.73}}, "charge_e": -0.91, "volume_Å³": 11.8, "moment_μB": 0.0}, "at_the_start": {"neighbours": {"Ni": {"count": 4, "shortest_Å": 1.99, "mean_Å": 2.06}, "Zr": {"count": 4, "shortest_Å": 2.5, "mean_Å": 2.65}}, "charge_e": -0.76, "volume_Å³": 10.7, "moment_μB": 0.0, "atoms_near": "Ni -1.76 -0.67 -0.66; Ni 0.54 0.64 -1.83; Ni 1.92 -0.62 -0.03; Ni -1.36 0.81 1.53; Zr 0.57 -1.10 2.17; Zr 1.19 2.01 1.03; Zr -1.46 2.06 -0.65; Zr -0.18 -2.15 -2.03"}, "at_the_top": {"neighbours": {"Ni": {"count": 1, "shortest_Å": 1.96, "mean_Å": 1.96}, "Zr": {"count": 5, "shortest_Å": 2.47, "mean_Å": 2.65}}, "charge_e": -1.23, "volume_Å³": 16.1, "moment_μB": 0.0, "atoms_near": "Ni 1.41 0.68 1.18; Zr -2.31 -0.02 -0.88; Zr -0.18 -2.49 0.28; Zr -1.25 1.46 1.71; Zr 0.66 2.43 -0.84; Ni -1.70 -1.15 1.77; Zr 2.79 -1.18 -0.13; Ni -0.90 1.06 -2.71; Ni 3.13 1.29 -0.64; Zr 1.60 0.35 -3.08"}, "moving_most_across_the_top": "the guest", "at_the_end": {"neighbours": {"Ni": {"count": 4, "shortest_Å": 1.99, "mean_Å": 2.04}, "Zr": {"count": 3, "shortest_Å": 2.66, "mean_Å": 2.71}}, "charge_e": -0.6, "volume_Å³": 11.8, "moment_μB": 0.0}, "jump_Å": 4.69, "neighbours_left_behind": 7, "other_atoms_that_moved_over_1_Å": ["Ni 1.1", "Ni 1.0"], "band": [[0.0, 0.0], [1.1, 0.07], [2.5, 0.87], [3.3, 0.75], [3.7, 0.5], [3.6, 0.51], [4.2, 0.44], [4.6, -0.02], [4.8, 0.15], [4.7, 0.35], [4.7, 0.36]], "band's_warnings": ["neb_end_point"], "other_bands'_tops_eV": ["0.95"], "moved_with_spin": false, "rise_in_the_cell's_pressure_from_start_to_top_GPa": 0.1, "estimated_change_at_a_relaxed_volume_eV": {"barrier": 0.01}}, "notes_on_the_results": {"doubts": ["At the end, the guest lies over 1 Å from its place in the hop of the host's own atom."]}}, {"hop": 3, "cell": 2, "between_sites_of": "Zr", "no_barrier": "Beside this guest, a host atom (Zr) moved into the vacancy, so the guest doesn't make this hop.", "left_the_site": "With no vacancy beside it, the guest slid 1.2 Å off the site.", "no_binding": "The vacancy didn't stay open beside this guest.", "substitution_energy_eV": {"r²SCAN": 0.07, "PBEsol": 0.22, "RPBE": 0.21}, "barrier_of_the_host's_own_atom_eV": {"r²SCAN": 0.14, "PBEsol": 0.2, "RPBE": 0.16}, "vacancy's_formation_energy_with_no_guest_eV": {"r²SCAN": 1.67, "PBEsol": 1.68, "RPBE": 1.5}, "in_r²SCAN": {"with_no_vacancy": {"distance_from_the_site_Å": 1.2, "neighbours": {"Ni": {"count": 4, "shortest_Å": 1.94, "mean_Å": 1.97}, "Zr": {"count": 3, "shortest_Å": 2.58, "mean_Å": 2.64}}, "charge_e": -0.56, "volume_Å³": 9.8, "moment_μB": 0.0}, "at_the_start": {"neighbours": {"Ni": {"count": 4, "shortest_Å": 1.99, "mean_Å": 2.04}, "Zr": {"count": 4, "shortest_Å": 2.53, "mean_Å": 2.64}}, "charge_e": -0.8, "volume_Å³": 10.8, "moment_μB": 0.0, "atoms_near": "Ni 1.55 0.88 -0.89; Ni -0.93 1.13 -1.43; Ni 1.03 0.55 1.68; Ni -0.16 -1.66 1.24; Zr -0.25 -1.90 -1.66; Zr -0.47 2.38 0.85; Zr -2.41 -0.49 1.11; Zr 2.25 -1.50 0.47"}}}, {"hop": 4, "cell": 3, "between_sites_of": "Ni", "barrier_eV": {"r²SCAN": 0.91, "PBEsol": 0.95, "RPBE": 0.89}, "end_over_start_eV": {"r²SCAN": 0.3, "PBEsol": 0.35, "RPBE": 0.31}, "substitution_energy_eV": {"r²SCAN": 0.1, "PBEsol": 0.19, "RPBE": 0.25}, "binding_to_the_vacancy_eV": {"r²SCAN": 0.1, "PBEsol": 0.1, "RPBE": 0.08}, "activation_over_the_host's_own_atom_eV": {"r²SCAN": 0.22, "PBEsol": 0.26, "RPBE": 0.24}, "barrier_of_the_host's_own_atom_eV": {"r²SCAN": 0.6, "PBEsol": 0.59, "RPBE": 0.57}, "vacancy's_formation_energy_with_no_guest_eV": {"r²SCAN": 1.24, "PBEsol": 1.26, "RPBE": 1.25}, "log10_of_the_hop's_rate_per_s": {"100 °C": {"r²SCAN": 0.6, "PBEsol": 0.1, "RPBE": 0.8, "spread": 0.7}, "400 °C": {"r²SCAN": 6.3, "PBEsol": 6.1, "RPBE": 6.4, "spread": 0.3}}, "host_settled_by_eV": {"r²SCAN": 0.12}, "in_r²SCAN": {"with_no_vacancy": {"distance_from_the_site_Å": 0.4, "neighbours": {"Zr": {"count": 8, "shortest_Å": 2.43, "mean_Å": 2.63}}, "charge_e": -2.02, "volume_Å³": 17.2, "moment_μB": 0.0}, "at_the_start": {"neighbours": {"Zr": {"count": 8, "shortest_Å": 2.46, "mean_Å": 2.66}}, "charge_e": -2.0, "volume_Å³": 17.2, "moment_μB": 0.0, "atoms_near": "Zr -2.19 -0.91 -0.67; Zr -1.55 1.22 1.61; Zr 2.17 0.89 -1.00; Zr 0.95 -2.33 -0.56; Ni 0.74 2.24 1.06; Zr 1.74 0.06 1.95; Zr -0.80 2.06 -1.40; Zr -0.87 -1.92 1.93; Zr 0.13 -0.48 -2.98"}, "at_the_top": {"neighbours": {"Zr": {"count": 7, "shortest_Å": 2.4, "mean_Å": 2.63}}, "charge_e": -1.95, "volume_Å³": 18.8, "moment_μB": 0.0, "atoms_near": "Zr -1.45 -1.64 0.98; Zr 1.52 1.46 1.16; Zr 0.36 -1.81 -1.58; Zr -1.89 1.60 0.76; Zr 1.19 1.41 -1.88; Zr 1.46 -1.49 2.10; Zr -2.56 -0.27 -1.56; Ni -0.26 3.35 0.26; Zr -0.84 0.27 3.45"}, "moving_most_across_the_top": "the guest", "at_the_end": {"neighbours": {"Ni": {"count": 1, "shortest_Å": 2.51, "mean_Å": 2.51}, "Zr": {"count": 7, "shortest_Å": 2.4, "mean_Å": 2.55}}, "charge_e": null, "moment_μB": 0.0}, "jump_Å": 3.43, "neighbours_left_behind": 5, "other_atoms_that_moved_over_1_Å": [], "band": [[0.0, 0.0], [0.1, 0.03], [0.2, 0.18], [0.6, 0.62], [1.2, 0.84], [1.8, 0.71], [2.0, 0.65], [2.6, 0.58], [3.1, 0.46], [3.4, 0.35]], "moved_with_spin": false, "rise_in_the_cell's_pressure_from_start_to_top_GPa": 0.2, "estimated_change_at_a_relaxed_volume_eV": {"barrier": 0.01}}}], "run_times": ["r²SCAN relaxations and elastic bands in our DFT code, for a hop into a vacancy, 3 runs (99 atoms): 35 to 52 s each on one H200.", "searches for lower electronic states, and single points in r²SCAN, PBEsol and RPBE, in our DFT code, 7 runs (99 to 100 atoms): 38 to 144 s each on one H200.", "a search for paths on the learned potential PET-MAD-S 1.6, 4 runs (99 atoms): 595 to 750 s each on 4 vCPUs (AMD EPYC).", "r²SCAN relaxations and elastic bands in our DFT code, for a hop into a vacancy, 5 runs (99 atoms): 28 to 201 s each on one H100.", "searches for lower electronic states, and single points in r²SCAN, PBEsol and RPBE, in our DFT code, 9 runs (99 to 100 atoms): 42 to 137 s each on one H100.", "r²SCAN relaxations in our DFT code, of a guest on the host's site, 4 runs (100 atoms): 384 to 552 s each on 8 vCPUs (AMD EPYC 9755).", "r²SCAN relaxation of an element's crystal in our DFT code, 3 runs (1 to 12 atoms): 7 to 12 s each on 8 vCPUs (AMD EPYC).", "PBEsol relaxation of an element's crystal in our DFT code, 3 runs (1 to 12 atoms): 7 to 8 s each on 8 vCPUs (AMD EPYC).", "RPBE relaxation of an element's crystal in our DFT code, 3 runs (1 to 12 atoms): 7 to 9 s each on 8 vCPUs (AMD EPYC)."]}